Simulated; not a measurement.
{"formula": "SmCu2Ge2", "space_group": "I4/mmm", "property": "optical response and colour of a metal", "method": {"name": "r²SCAN", "program": "our DFT code", "known_error": "In our tests on 21 metals, its reflectance near 633 nm missed the measured one by 4 percentage points in the median, but by 19 to 28 in copper, TiN and AuAl₂, and in an earlier test by 38 in VN."}, "notes": ["The spectrum is that of independent particles, without local fields or spin–orbit coupling. The free electrons' damping isn't calculated, but taken as 0.1 eV. The transitions between bands are smeared by 0.1 eV, and their lifetimes, which would smooth peaks and dips, are left out.", "A reflectance is a flat surface's at normal incidence, and the colour is that of its mirror reflection in daylight. They and ε are means over polarisations. The film is free-standing and has that mean ε, and the sunlight is AM1.5G. The sphere is far smaller than the wavelength, and a value for a range is a mean over photon energy.", "r²SCAN puts the filled d bands of Cu too high, so any transitions from them begin too low, in a true metal by some tenths of an eV. The 4f electrons of Sm are held in the core, so every transition from or to them is missing.", "The lowest plasmon is taken as the first energy at which ε₁ rises through zero with an ε₂ under 2, or under 5 if that zero is sharp. The strongest peak of energy loss can lie far higher. Over 8 eV ε₁ often grazes zero, so the plasmon can be many eV wide, and another zero could have counted. Its energy hasn't been tested against measurement.", "The remaining notes are on the crystal's structure and ground state.", "Sm is calculated as trivalent, with its 4f electrons held in the core, so their moment and levels are left out. Its PAW file is pslibrary's, regenerated with an added f projector that was set by agreement with VASP."], "caution": "The crystal's structure or ground state is in some doubt; see the notes after the results.", "structure": {"cell": {"a": 4.091, "c": 10.205}, "sites": [["Sm", "2a", 0, 0, 0], ["Cu", "4d", 0, 0.5, 0.25], ["Ge", "4e", 0, 0, 0.3782]], "relaxed_in": "r²SCAN", "starting_structure": "a calculated one from the Materials Project"}, "values": {"unscreened_plasma_energy_of_free_electrons_eV": 5.09, "polarisation_of_plasmon_and_onset": "none, as they are those of the mean ε", "lowest_plasmon_eV": 15.78, "interband_onset_eV": null, "reflectance_percent": {"450 nm": 49, "550 nm": 47, "633 nm": 52, "650 nm": 53}, "permittivity_at_633_nm": {"ε1": -1.0, "ε2": 16}, "interband_ε2": {"0.5 eV": 15, "0.75 eV": 16, "1 eV": 26, "1.25 eV": 28, "1.5 eV": 23, "2 eV": 16, "3 eV": 13, "5 eV": 10}, "plasmonic_quality_−ε1/ε2_at_633_nm": 0.06, "colour_CIELAB": {"L*": 75, "a*": 4, "b*": -1, "C*": 4}, "sunlight_absorbed_by_an_opaque_piece_percent": 45, "daylight_through_a_10_nm_film_percent": 30, "width_of_hyperbolic_range_eV": 0.0, "absorption_of_a_small_sphere_in_water_um2_per_um3": {"400 to 700 nm": 16, "700 to 1350 nm": 5.8}, "mean_interband_ε2_from_800_to_2500_nm": 22}, "ground_state": {"method": "r²SCAN", "program": "our DFT code", "energy_above_hull_meV_per_atom": 0, "magnetic_order_without_4f_moments": "none"}, "notes_on_the_results": {"notes": ["The mean ε₁ first rises through zero at 0.91 eV, but with an ε₂ of 26 that is too damped to count as a plasmon. The lowest zero that is sharp, or has little loss, is the plasmon at 15.78 eV.", "Up to 8 eV, the mean ε₂ of the transitions between bands has a local peak of 28 at 1.2 eV. It is already over 1 at 0.3 eV, the lowest energy that is looked at, so no onset is given. A clear window, in which it stays under 1 just above the plasmon, is looked for only where the plasmon lies under 5 eV.", "At 633 nm, by axis, ε is 1.2 + 15i across c and −5.5 + 18i along c. Depending on the polarisation, it reflects 48% across c and 59% along c, a contrast of 11 points.", "The absorption of a small sphere of it in water has no strong, clear peak between 0.5 and 5 eV, but rises to 49 μm² per μm³ by 5 eV. The sphere's plasmon needs ε₁ near −3.5 and a small ε₂.", "From 3.12 eV to 4.12 eV, ε₁ is negative for one polarisation and positive for another, and that is the widest of several such stretches. But to count as hyperbolic it has to be larger in size than ε₂ in both, and no such range is 0.05 eV wide. Within that stretch it comes nearest at 3.78 eV, where ε is 1.4 + 10i across c and −1.3 + 9.7i along c.", "The remaining notes are on the crystal's structure and ground state.", "Learned potentials relaxed some other structures of this formula and put them higher, and DFT didn't calculate them, so one may still be lower."]}, "run_times": {"this_property": ["Our DFT code, r²SCAN single point with independent-particle optics (5 atoms, 864 k-points, 31 empty bands): 3.7 min on 4 vCPUs (AMD EPYC)."]}}